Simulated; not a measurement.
{"formula": "CoPt4", "space_group": "I4/m", "property": "magnetic ground state among collinear orders", "method": {"name": "r²SCAN", "program": "dft", "known_error": "On metals of V to Ni other than oxides and halides in our tests, it told rightly whether a magnet has a net moment or is an antiferromagnet in 82 of 96, made strong magnets' net moments 14% too large on average, and gave moments to 13 of 22 that have no magnetic order. Its competing phases and elements may have used one too. Put on one zero, their energies agreed within 0.13 meV per atom in nine of ten, but about one magnetic run in fifty ended in another state."}, "notes": ["The moments are spins alone, and a site's is that within a sphere whose radius is about 0.4 of its atom's shortest bond.", "The values with spin–orbit coupling rest on a further run, with no atom moved and the spins started along c. All the others leave it out.", "Moments that are too large can reverse the polarisation's sign, as they do in iron.", "r²SCAN puts the magnetic metals Cr, Fe and Co too low in energy beside many of their compounds, so one that has been made can seem unstable, most of all where that element is among its competing phases.", "In our tests r²SCAN made most magnetic metals' net moments too large, a few by over half. A weak moment can be several times too large, and even a large one may not be real."], "caution": "Some of these results are doubtful; see the notes after them.", "values": {"magnetic_order": "ferromagnetic", "kind_of_order_is_decided_in_this_method": true, "net_moment_μB_per_formula_unit": 3.69, "magnetisation_T": 0.59, "site_moments_μB": {"Co": 2.26, "Pt": 0.4}, "spin_polarisation_at_fermi_level_percent": -51, "with_spin_orbit": {"sizes_of_spin_moments_μB": {"Co": 2.25, "Pt": 0.32}, "net_spin_moment_μB_per_formula_unit": 3.36}, "without_it_on_the_same_k_points": {"sizes_of_spin_moments_μB": {"Co": 2.26, "Pt": 0.4}, "net_spin_moment_μB_per_formula_unit": 3.71}, "list_of_orders": [{"order": "parallel spins", "energy_meV_per_magnetic_atom": 0}, {"order": "spins opposed in none of the Co–Co pairs at 3.90 Å, 1/4 at 4.76 Å and half at 6.14 Å", "energy_meV_per_magnetic_atom": 51}, {"order": "spins opposed in none of the Co–Co pairs at 3.90 Å, half at 4.76 Å and all at 6.14 Å", "energy_meV_per_magnetic_atom": 86}, {"order": "spins opposed in all of the Co–Co pairs at 3.90 Å, half at 4.76 Å and all at 6.14 Å", "energy_meV_per_magnetic_atom": 91}]}, "structure": {"cell": {"a": 6.136, "c": 3.897}, "sites": [["Co", "2a", 0, 0, 0], ["Pt", "8h", 0.2023, 0.3966, 0]], "relaxed_in": "r²SCAN", "starting_structure": "a calculated one from the Alexandria database"}, "ground_state": {"method": "r²SCAN", "program": "dft", "energy_above_hull_meV_per_atom": 38}, "notes_on_the_results": {"notes": ["By their coarse meshes of k-points, the list's energies can be several meV off.", "The polarisation is averaged over about 0.1 eV, and is negative since it favours the minority spin.", "Another structure of this formula, one from Alexandria in space group I4/mmm, lies 5 meV per atom below the crystal.", "This is the lowest state found from nine collinear starts. The list's distances and energies, per Co, are from rougher runs with fewer k-points, on the structure relaxed from parallel spins. With the two compared states relaxed and with the full k-points, the best other state of short period lies 85 meV per Co higher. An order that turns over less often, as with two layers up and two down, lies closer to parallel spins, at +51 meV per Co in the rougher runs, but isn't counted as the best other state. The list leaves out further states, from +99 up."]}}